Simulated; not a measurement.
{"formula": "SrF2", "space_group": "Fm-3m", "property": "relaxed structure and ground state", "method": {"name": "r²SCAN+rVV10", "program": "dft", "in_general": "The crystal is relaxed with density functional theory in a plane-wave PAW code, using r²SCAN+rVV10, with spin. That is r²SCAN, a meta-GGA functional, with the nonlocal rVV10 term for dispersion forces. DFT starts from a learned potential's guess (PET-MAD or PET-OMat) where that lies near the starting structure, and from the starting structure too where the guess goes far. A few collinear magnetic orders are tried wherever a moment survives, and the relaxation keeps the starting symmetry unless such an order lowers it. All this is at 0 K, for perfectly ordered crystals, without zero-point energy, spin–orbit coupling or a Hubbard U."}, "values": {"volume_Å3_per_atom": 15.96, "density_g_per_cm3": 4.36, "formation_energy_eV_per_atom": -4.284, "cohesive_energy_eV_per_atom": 5.52, "band_gap_eV": 7.52, "least_direct_gap_eV": 7.63, "magnetic_order": "none"}, "structure": {"cell": {"a": 5.765}, "sites": [["Sr", "4a", 0, 0, 0], ["F", "8c", 0.25, 0.25, 0.25]], "relaxed_in": "r²SCAN+rVV10", "starting_structure": "a measured one from the Crystallography Open Database", "before_relaxation": {"space_group": "Fm-3m", "cell": {"a": 5.8}, "sites": [["Sr", "4a", 0, 0, 0], ["F", "8c", 0.25, 0.25, 0.25]]}}, "measured": ["Measured at an unlisted temperature: a = 5.800 Å (Wyckoff, Crystal Structures, volume 1, 1963; COD 9009043). The relaxed volume is 1.8% smaller."], "notes_on_the_results": {"notes": ["Relaxed SrF₂: space group Fm-3m, 3 atoms in the primitive cell, 15.96 Å³ per atom, 4.36 g/cm³", "Neighbours: Sr has 8 F at 2.50 Å [SrF₈ cube]. F has 4 Sr at 2.50 Å.", "Formation energy: −4.284 eV per atom, from fcc Sr (space group Fm-3m, ferromagnetic in r²SCAN+rVV10, unlike the real metal; the moments lower it by about 8 meV per atom) and F₂ molecules.", "Magnetism: no moments survive from a start with parallel spins.", "Band gap (r²SCAN+rVV10): 7.52 eV, indirect, from X to Γ. The least direct gap is 7.63 eV, at Γ."]}, "run_times": {"this_calculation": ["r²SCAN+rVV10 single point, 2 runs (3 atoms): 2 s (9×9×9 k-mesh) and 4 s (6×6×6 k-mesh, spin-polarised) on 4 vCPUs (Intel Xeon).", "r²SCAN+rVV10 relaxation (3 atoms, 6×6×6 k-mesh, 4 steps): 6 s on 4 vCPUs (Intel Xeon).", "r²SCAN+rVV10 single point with band energies, 2 runs (3 atoms, 6×6×6 k-mesh): 2 s (bands at 52 k-points) and 2 s (bands at 5 k-points) on 4 vCPUs (Intel Xeon).", "Together these used 64 vCPU-seconds."]}}